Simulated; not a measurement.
{"formula": "Cm2CCl2", "space_group": "P-3m1", "property": "relaxed structure and formation energy", "method": {"name": "r²SCAN+rVV10", "program": "dft", "known_error": "On compounds of Pa to Cm in our tests, with or without rVV10, it missed over 50 measured formation enthalpies by 0.07 to 0.08 eV per atom and 147 volumes by 2.2% on average."}, "notes": ["DFT took every step of the relaxation. No distortion of lower symmetry was looked for, except any that an order of spins or orbitals brings, so the crystal may be unstable against one.", "The hull is built from a list of measured and predicted phases of these elements, in the same method. Most of those were relaxed by a learned potential and then loosely by DFT, which in a few left the potential's cell as it was.", "In our tests the cohesive energies of Th to Cm missed by up to 1 eV per atom.", "The density takes Cm's mass number as 247.", "Nearly all the compounds of Cm from which the hull is built are copies of like elements' compounds, so a missing competing phase is likelier than usual.", "Curium has no stable isotope, so this crystal is radioactive.", "Without a U, r²SCAN+rVV10 can turn an insulating oxide or halide with moments into a metal."], "caution": "Some of these results are doubtful; see the notes after them.", "structure": {"cell": {"a": 3.781, "c": 9.284}, "sites": [["Cm", "2d", "1/3", "2/3", 0.1492], ["C", "1a", 0, 0, 0], ["Cl", "2d", "1/3", "2/3", 0.6586]], "relaxed_in": "r²SCAN+rVV10", "before_relaxation": {"source": "a guess, made by putting other elements into a known structure and scaling its cell", "space_group": "P-3m1", "cell": {"a": 3.673, "c": 10.463}, "sites": [["Cm", "2d", "1/3", "2/3", 0.1246], ["C", "1a", 0, 0, 0], ["Cl", "2d", "1/3", "2/3", 0.6844]]}}, "values": {"formation_energy_eV_per_atom": -1.615, "energy_above_hull_meV_per_atom": 34, "cohesive_energy_eV_per_atom": 5.34, "band_gap_eV": 0.0, "states_at_fermi_level_per_eV_per_atom": 0.05, "unenhanced_sommerfeld_coefficient_mJ_per_K2_per_mol_of_atoms": 0.12, "density_g_per_cm3": 8.34, "volume_Å3_per_atom": 22.99, "magnetic_order": "ferromagnetic", "kind_of_order_is_decided_in_this_method": false, "net_moment_μB_per_formula_unit": 14.0, "formation_energy_with_spin_orbit_eV_per_atom": -1.604, "band_gap_with_spin_orbit_eV": 0.0, "states_at_fermi_level_with_spin_orbit_per_eV_per_atom": null, "dimensions_of_bonding": 2, "is_polar": false, "nearest_neighbours_Å": {"Cm–C": 2.59, "Cm–Cl": 2.82}, "neighbours": {"Cm": "3 C at 2.59 Å and 3 Cl at 2.82 Å [CmC₃Cl₃ octahedron, angles 84 to 94°]", "C": "6 Cm at 2.59 Å", "Cl": "3 Cm at 2.82 Å"}, "shortest_distances_of_other_pairs_Å": {"Cm–Cm": 3.53}, "lowest_mixture_of_other_formulas": [{"formula": "Cm4C2Cl5", "space_group": "Immm", "share_of_atoms": 0.55, "formation_energy_eV_per_atom": -1.807, "structure_is_by_analogy": true}, {"formula": "Cm4C2Cl3", "space_group": "Pnma", "share_of_atoms": 0.45, "formation_energy_eV_per_atom": -1.458, "structure_is_by_analogy": true}], "energy_above_that_mixture_meV_per_atom": 34}, "notes_on_the_results": {"notes": ["The values with spin–orbit coupling rest on a further run, with no atom moved and the spins started along c. All the others leave it out. With Pa to Cm we haven't tested the coupling's effect on the formation energy against measurement, and it can differ much between functionals and between programs. The states vary steeply with energy near the Fermi level, so their average can be far from the density at that level itself.", "The states at the Fermi level are averaged over about 0.1 eV. Its bands overlap so little that this average may be what gives it most of them, so they and the Sommerfeld coefficient are only rough.", "Through its 3 C and 3 Cl, Cm shares edges with 9 Cm, and corners with 3 Cm (Cm–C–Cm 180°).", "The strongest bonds, judged by their lengths, form layers, and the shortest contact between those is Cl–Cl at 3.67 Å.", "The formation energy is relative to antiferromagnetic distorted double hcp Cm, graphite and Cl₂ molecules.", "Another structure of this formula, one built by analogy with a form of Lu₂CCl₂, in space group R-3m, is level with the crystal, and has nearly the same volume.", "The relaxed crystal is itself among the listed phases, one built by analogy.", "The magnetic order is undecided, since the lowest states are too close to rank with confidence.", "It has no gap, as the valence and conduction bands overlap, by at least 0.03 eV.", "With spin–orbit coupling it has no gap, as the valence and conduction bands, of both spins together, overlap by at least 0.12 eV. Without it there is none, as they overlap by at least 0.03 eV. The two overlaps come from different k-points, so a change in them needn't all be the coupling's.", "r²SCAN+rVV10 can choose the wrong magnetic order in a metal."]}, "run_times": {"relaxation_and_ground_state": ["r²SCAN+rVV10 single point, 7 runs (5 atoms, spin-polarised): from 21 s (72 k-points) to 54 s (432 k-points, light settings) on 4 vCPUs (Intel Xeon), summing to 5.1 min.", "r²SCAN+rVV10 single point, 11 runs (spin-polarised, light settings): from 12 s (10 atoms, 288 k-points) to 48 s (20 atoms, 144 k-points) on 16 vCPUs (Intel Xeon), summing to 4.2 min.", "r²SCAN+rVV10 relaxation, 6 runs (spin-polarised): from 25 s (10 atoms, 200 k-points, 2 steps) to 2.5 min (10 atoms, 200 k-points, 14 steps) on 16 vCPUs (Intel Xeon), summing to 7.9 min.", "r²SCAN+rVV10 single point with band energies, 5 runs (5 atoms, 882 k-points, spin-polarised): from 16 s (bands at 19 k-points) to 44 s (bands at 639 k-points) on 16 vCPUs (Intel Xeon), summing to 2.3 min.", "r²SCAN+rVV10 single point with density of states (5 atoms, 243 k-points, 1,944-point k-mesh for the density of states, spin-polarised): 23 s on 16 vCPUs (Intel Xeon).", "r²SCAN+rVV10+SOC single point with density of states (5 atoms, 243 k-points, 1,944-point k-mesh for the density of states): 70 s on 16 vCPUs (Intel Xeon).", "r²SCAN+rVV10+SOC single point with band energies (5 atoms, 243 k-points, bands at 13 k-points): 39 s on 16 vCPUs (Intel Xeon).", "Together these used 4.8 vCPU-hours."]}}